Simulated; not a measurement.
{"formula": "NiAu2Ga2", "space_group": "P2_1/m", "property": "Mössbauer parameters", "of": {"nucleus": "197Au"}, "method": {"name": "r²SCAN", "program": "dft", "known_error": "Those of linear gold(I) were 11 to 38% too small, and those of square-planar gold(III) up to 1.9 mm/s off, most of all where the measured one is near zero."}, "notes": ["Spin–orbit coupling is left out, which can move the gradients at and beside Au. In our tests it moved some heavy elements' by next to nothing, and Bi's in Bi₂Se₃ by over half.", "The line was fitted to shifts from −1.47 to +2.45 mm/s, so one outside that range may be further off."], "values": {"sites": {"Au1": {"isomer_shift_mm_per_s": null, "quadrupole_splitting_mm_per_s": -1.32, "Vzz_1e21_V_per_m2": -12.4, "asymmetry": 0.07, "Vzz_axis": "towards a neighbouring Ni"}, "Au2": {"isomer_shift_mm_per_s": null, "quadrupole_splitting_mm_per_s": 1.05, "Vzz_1e21_V_per_m2": 9.45, "asymmetry": 0.55, "Vzz_axis": "at 49° to its shortest bond (to Ga)"}}}, "structure": {"cell": {"a": 5.861, "b": 3.896, "c": 7.488, "beta": 110.95}, "sites": [["Ni", "2e", 0.019, 0.25, 0.1128], ["Au", "2e", 0.3119, 0.25, 0.4899], ["Au", "2e", 0.3182, 0.25, 0.9096], ["Ga", "2e", 0.7207, 0.25, 0.7912], ["Ga", "2e", 0.8323, 0.25, 0.3446]], "relaxed_in": "r²SCAN", "starting_structure": "a calculated one from the Alexandria database"}, "ground_state": {"method": "r²SCAN", "program": "dft", "energy_above_hull_meV_per_atom": 44, "magnetic_order": "none"}, "notes_on_the_results": {"notes": ["The parameters are for atoms at rest. Velocities are for the γ ray of 77.3 keV. The splitting has the sign of eQVzz, for the ground level's tabulated quadrupole moment Q of +547 mb (Stone, IAEA, INDC(NDS)-0833, 2021). A site's number counts its element's sites in the structure's order.", "At Au1 the isomer shift comes out as +2.90 mm/s.", "At Au2 the isomer shift comes out as +1.99 mm/s.", "By Löwdin's projections in the DFT code, Au1's d orbitals hold 9.56 electrons, and dxy + dx²−y² − (dxz + dyz)/2 − dz² is +0.01, with z along the axis of Vzz; Au2's d orbitals hold 9.63 electrons, and dxy + dx²−y² − (dxz + dyz)/2 − dz² is −0.02, with z along the axis of Vzz. These counts move charge from anions to cations, so they compare only between sites with like neighbours, and to about 0.03 electron. A positive imbalance makes Vzz more positive, but uneven p orbitals, which aren't counted, often outweigh it.", "The isomer shift is against a source in Pt, from the density at the nucleus by a straight line that is fitted to the measured shifts of 12 sites. It misses those by nearly a fifth of their range, so the shift isn't given as a value."]}, "run_times": {"this_property": ["r²SCAN single point with electric field gradients (10 atoms, 2,464 k-points): 41 s on 16 vCPUs (Intel Xeon).", "r²SCAN single point with electric field gradients on a coarser k-mesh as a check (10 atoms, 1,188 k-points): 91 s on 4 vCPUs (Intel Xeon).", "r²SCAN single point (10 atoms, 560 k-points): 24 s on 16 vCPUs (AMD EPYC).", "Together these used 23 vCPU-minutes."]}}